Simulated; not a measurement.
{"formula": "Sr2CmNbO6", "space_group": "P2_1/c", "property": "relaxed structure and formation energy", "method": {"name": "r²SCAN", "program": "dft", "known_error": "On compounds of Pa to Cm in our tests, with or without rVV10, it missed over 50 measured formation enthalpies by 0.07 to 0.08 eV per atom and 147 volumes by 2.2% on average."}, "notes": ["DFT took every step of the relaxation. No distortion of lower symmetry was looked for, except any that an order of spins or orbitals brings, so the crystal may be unstable against one.", "The values with spin–orbit coupling rest on a further run, with no atom moved and the spins started along c. All the others leave it out. With Pa to Cm we haven't tested the coupling's effect on the formation energy against measurement, and it can differ much between functionals and between programs.", "The hull is built from a list of measured and predicted phases of these elements, in the same method. Most of those were relaxed by a learned potential and then loosely by DFT, which in a few left the potential's cell as it was.", "In our tests the cohesive energies of 22 transition metals missed by 0.4 eV per atom on average, and a compound carries its elements' errors in proportion.", "In our tests the cohesive energies of Th to Cm missed by up to 1 eV per atom.", "The density takes Cm's mass number as 247.", "A label such as O1 counts that element's sites, in the structure's order.", "Nearly all the compounds of Cm from which the hull is built are copies of like elements' compounds, so a missing competing phase is likelier than usual.", "Curium has no stable isotope, so this crystal is radioactive.", "Its gap is called direct or indirect in the zone of the magnetic cell, which is twice as large as the crystal's primitive cell and folds its bands.", "The gap in r²SCAN is typically 20 to 30% too narrow, by our tests.", "With spin–orbit coupling a gap in r²SCAN is usually too narrow, so it needn't be nearer the real one than the gap without.", "r²SCAN can choose the wrong magnetic order, or give one to a crystal that really has none."], "caution": "Some of these results are doubtful; see the notes after them.", "values": {"formation_energy_eV_per_atom": -3.266, "energy_above_hull_meV_per_atom": 0, "cohesive_energy_eV_per_atom": 6.35, "band_gap_eV": 2.67, "gap_is_direct": true, "least_direct_gap_eV": 2.67, "density_g_per_cm3": 6.94, "volume_Å3_per_atom": 14.62, "magnetic_order": "antiferromagnetic", "kind_of_order_is_decided_in_this_method": true, "net_moment_μB_per_formula_unit": 0.0, "formation_energy_with_spin_orbit_eV_per_atom": -3.262, "band_gap_with_spin_orbit_eV": 2.15, "dimensions_of_bonding": 3, "is_polar": false, "nearest_neighbours_Å": {"Nb–O": 2.0, "Cm–O": 2.32, "Sr–O": 2.5}, "neighbours": {"Sr": "8 O at 2.50 to 2.98 Å [2 more O at 3.44 to 3.51 Å]", "Cm": "6 O (2 at 2.32 and 4 at 2.33 Å) [CmO₆ octahedron]", "Nb": "6 O (4 at 2.00 and 2 at 2.01 Å) [NbO₆ octahedron]", "O1": "1 Nb at 2.00 Å, 1 Cm at 2.33 Å and 2 Sr at 2.50 and 2.61 Å", "O2": "1 Nb at 2.00 Å, 1 Cm at 2.32 Å and 3 Sr (1 at 2.52, 1 at 2.81 and 1 at 2.96 Å)", "O3": "1 Nb at 2.01 Å, 1 Cm at 2.33 Å and 3 Sr (1 at 2.53, 1 at 2.78 and 1 at 2.98 Å)"}, "shortest_distances_of_other_pairs_Å": {"Sr–Cm": 3.43, "Sr–Nb": 3.44}, "lowest_mixture_of_other_formulas": [{"formula": "Sr4Nb2O9", "space_group": "P6_3/m", "share_of_atoms": 0.75, "formation_energy_eV_per_atom": -3.182, "structure_is_from": "the Materials Project"}, {"formula": "Cm2O3", "space_group": "Ia-3", "share_of_atoms": 0.25, "formation_energy_eV_per_atom": -3.499, "structure_is_by_analogy": true}], "energy_above_that_mixture_meV_per_atom": -5}, "structure": {"cell": {"a": 5.855, "b": 5.987, "c": 10.168, "beta": 124.87}, "sites": [["Sr", "4e", 0.2602, 0.0438, 0.7491], ["Cm", "2a", 0, 0, 0], ["Nb", "2d", 0.5, 0, 0.5], ["O", "4e", 0.1778, 0.0327, 0.2704], ["O", "4e", 0.272, 0.6884, 0.0462], ["O", "4e", 0.3683, 0.2258, 0.0527]], "relaxed_in": "r²SCAN", "before_relaxation": {"source": "a guess, made by putting other elements into another crystal's structure, with its cell estimated from like compounds, by learned potentials and a fit to DFT's volumes", "space_group": "P2_1/c", "cell": {"a": 5.869, "b": 5.978, "c": 10.193, "beta": 124.94}, "sites": [["Sr", "4e", 0.2604, 0.0445, 0.7493], ["Cm", "2a", 0, 0, 0], ["Nb", "2d", 0.5, 0, 0.5], ["O", "4e", 0.1744, 0.0353, 0.2703], ["O", "4e", 0.2729, 0.6871, 0.0482], ["O", "4e", 0.3721, 0.2235, 0.0543]]}}, "notes_on_the_results": {"notes": ["The lowest orders that were compared lie within 1 meV per magnetic atom of each other, so in this method the crystal would order only below about 10 K, if at all, unless other pairs of spins couple more strongly.", "Through its 8 O, Sr shares faces with 1 Cm and 1 Nb, edges with 4 Sr, 2 Cm and 2 Nb, and corners with 6 Sr, 1 Cm and 1 Nb. Through its 6 O, Cm shares faces with 2 Sr, edges with 4 Sr, and corners with 2 Sr and 6 Nb. Through its 6 O, Nb shares faces with 2 Sr, edges with 4 Sr, and corners with 2 Sr and 6 Cm.", "The formation energy is relative to fcc Sr (ferromagnetic in r²SCAN, unlike the real metal; the moments lower that metal by about 8 meV per Sr atom), antiferromagnetic distorted double hcp Cm, bcc Nb and O₂ molecules.", "Another structure of this formula, one built by analogy with a form of Sr₂SmNbO₆, in space group Pn-3, lies 34 meV per atom above the crystal.", "The relaxed crystal is itself among the listed phases, one built by analogy with a form of Sr₂YNbO₆.", "Its band edges weren't searched for again with spin–orbit coupling, so its gap with that may be too wide."]}, "run_times": {"relaxation_and_ground_state": ["r²SCAN single point, 6 runs (20 atoms, spin-polarised): from 32 s (24 k-points, light settings) to 66 s (36 k-points) on 4 vCPUs (Intel Xeon), summing to 4.1 min.", "r²SCAN single point, 10 runs (spin-polarised): from 16 s (40 atoms, 12 k-points, light settings) to 2.7 min (40 atoms, 80 k-points) on 16 vCPUs (Intel Xeon), summing to 9.6 min.", "r²SCAN relaxation (20 atoms, 36 k-points, spin-polarised, 8 steps): 38 s on 16 vCPUs (AMD EPYC).", "r²SCAN single point with band energies, 3 runs (40 atoms, spin-polarised): from 68 s (12 k-points, bands at 11 k-points) to 4.0 min (80 k-points, bands at 55 k-points) on 16 vCPUs (Intel Xeon), summing to 8.8 min.", "r²SCAN+SOC single point with band energies (40 atoms, 12 k-points, bands at 11 k-points): 3.1 min on 16 vCPUs (AMD EPYC).", "Together these used 6.2 vCPU-hours."]}}